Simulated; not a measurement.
{"material": "Ag(111) on Si-ended La₂SiO₅(010) (X1 oxyorthosilicate structure)", "family": "metal films on oxides and halides", "design": {"metal": "Ag(111)", "substrate": "La2SiO5(010):Si"}, "interface": "Ag(111) on Si-ended La₂SiO₅(010) (X1 oxyorthosilicate structure)", "metal_structure": "fcc", "model": "A clean film on a clean face, at 0 K. It is strained to a common cell with at least six of its atoms to a layer, and never to a smaller one or a multiple of that, even where the two lattices match, so it usually meets the face at many different sites. The work of adhesion is the work to part them, or twice the metal's surface energy if that is less. The contact angle follows from it by the Young–Dupré equation.", "method": "r²SCAN+rVV10 with PAW at 450 eV, in the DFT code. The learned potential PET-MAD searched for the face's reconstruction and the film's placing, and DFT relaxed the lowest that it found, with the ceramic's lower half held and the film's outer layers rigid. There is no dipole correction. Each material's crystal and surface energy, and an insulator's band edges, were calculated once beforehand, and aren't among this design's timed runs.", "check_against_measurements": {"summary": "The work of adhesion was compared with published wetting, mostly read at second hand (Harding 1970, Ogino 1973, Li 1992, Gladkikh 2015, and others). Nearly all is of liquid drops, whose works were divided by 0.78, the median ratio of the liquids' measured tensions to the calculated surface energies. On 46 pairs, changes were 0.73 J/m² off, against 0.84 for predicting none, but changes of substrate alone were no better than predicting none, and Fe, Co and Ni on silica came out about 1 J/m² too low. So the least change is supported only for a change of metal. A single contact angle, fitted to all pairs, does better, at 0.60. Pairs that reacted in the laboratory were left out, though some are allowed here, such as Ti on MgO. The angle was not scored, and the height and the barrier are unchecked. Three pairs that were found later, on Y₂O₃ and BaTiO₃, were missed by 0.4 to 0.6 J/m², and leave those figures nearly as they are. Only 16 of the listed crystals were compared, so the rest are unchecked, as are films of Sb, Bi and compounds.", "properties": {"work of adhesion": {"bar": "missed, with an error in a change of 0.73 J/m² where at most 0.45 was allowed, and 73% of signs right where 80% were needed", "least_change_taken_as_resolved": "0.8 J/m²"}}, "failed": {"a work of adhesion's change between two substrates": "an error in a change of 0.68 J/m², against a bar of 0.45 and 0.60 for predicting no change"}}, "warnings": ["This face's ending names its highest atoms, or an ionic crystal's highest cation, which needn't make up its whole outer plane.", "To fit the cell, the film is strained by over 7% in one direction, far more than a thick film would hold. The work to part is that strained film's, while the metal's surface energy, which sets the contact angle and caps the work of adhesion, is the unstrained one."], "work_of_adhesion_J_per_m2": 0.69, "work_to_part_J_per_m2": 0.69, "work_to_part_before_sides_relax_J_per_m2": 0.78, "work_to_part_by_PET_MAD_J_per_m2": 0.37, "given_back_as_sides_relax_J_per_m2": {"film": 0.02, "ceramic": 0.07}, "contact_angle_degrees": 116, "metal_surface_energy_J_per_m2": 1.24, "ceramic_surface_energy_mean_of_both_faces_J_per_m2": 1.41, "first_layer_above_highest_ceramic_atom_angstrom": 2.09, "first_layer_to_nearest_ceramic_atom": {"Ag–La": {"least_angstrom": 3.28, "mean_angstrom": 4.01, "film_atoms": 17, "film_atoms_near_the_least": 3, "near_means_within_angstrom": 0.35}, "Ag–O": {"least_angstrom": 2.26, "mean_angstrom": 3.12, "film_atoms": 17, "film_atoms_near_the_least": 5, "near_means_within_angstrom": 0.35}, "Ag–Si": {"least_angstrom": 3.35, "mean_angstrom": 4.02, "film_atoms": 17, "film_atoms_near_the_least": 9, "near_means_within_angstrom": 0.35}}, "in_the_top_angstrom_of_a_cell_of_the_bare_face": "4 O and 1 Si", "area_angstrom2": 123.8, "film_principal_strains": [0.0857, -0.067], "angle_as_laid_between_film_shortest_in_plane_bond_and_face_shortest_repeat_degrees": 9.6, "k_mesh": [3, 2, 1], "electron_barrier_with_HSE06_edges_eV": 2.51, "ceramic_HSE06_gap_on_its_mesh_eV": 6.28, "barrier_range_over_the_middle_atoms_eV": 0.77, "barrier_definition": "The bulk's HSE06 conduction edge, lined up on the electrostatic potential at the slab's middle atoms, less the slab's r²SCAN+rVV10 Fermi level. The range is the span of those atoms' line-ups. That span is between single sites of a thin, relaxed slab, and isn't the mean's error. In 173 test designs the innermost atoms alone moved the mean by at most about 0.25 eV.", "bulk_HSE06_and_r2SCAN_edges_seconds_on_16_CPUs": 377, "crystals": ["La₂SiO₅ is indexed in P21/c, with a = 9.288 Å, b = 7.463 Å, c = 7.031 Å, β = 108.5°, as DFT relaxed it. It started from the Materials Project's entry mp-5152, which PET-MAD relaxed first."], "structure_relaxed_by_PET_MAD": {"cell_angstrom": [[4.079, 8.806, 0.0], [-9.984, 8.806, 0.0], [0.0, 0.0, 34.457]], "elements": ["La", "La", "O", "O", "O", "O", "La", "La", "O", "O", "O", "O", "La", "La", "O", "O", "O", "O", "La", "La", "Si", "Si", "O", "O", "O", "O", "O", "O", "O", "O", "Si", "Si", "La", "La", "O", "O", "O", "O", "La", "La", "O", "O", "O", "O", "La", "La", "O", "O", "O", "O", "La", "La", "Si", "Si", "O", "O", "O", "O", "O", "O", "O", "O", "Si", "Si", "La", "La", "O", "O", "O", "O", "La", "La", "O", "O", "O", "O", "La", "La", "O", "O", "O", "O", "La", "La", "Si", "Si", "O", "O", "O", "O", "O", "O", "O", "O", "Si", "Si", "La", "La", "O", "O", "O", "O", "La", "La", "O", "O", "O", "O", "La", "La", "O", "O", "O", "O", "La", "La", "Si", "Si", "O", "O", "O", "O", "O", "O", "O", "O", "Si", "Si", "Ag", "Ag", "Ag", "Ag", "Ag", "Ag", "Ag", "Ag", "Ag", "Ag", "Ag", "Ag", "Ag", "Ag", "Ag", "Ag", "Ag", "Ag", "Ag", "Ag", "Ag", "Ag", "Ag", "Ag", "Ag", "Ag", "Ag", "Ag", "Ag", "Ag", "Ag", "Ag", "Ag", "Ag", "Ag", "Ag", "Ag", "Ag", "Ag", "Ag", "Ag", "Ag", "Ag", "Ag", "Ag", "Ag", "Ag", "Ag", "Ag", "Ag", "Ag", "Ag", "Ag", "Ag", "Ag", "Ag", "Ag", "Ag", "Ag", "Ag", "Ag", "Ag", "Ag", "Ag", "Ag", "Ag", "Ag", "Ag"], "positions_angstrom": [[0.23, 4.058, 5.5], [-2.722, 12.864, 5.5], [-7.432, 12.05, 5.532], [-0.401, 12.05, 5.532], [-4.623, 14.02, 5.526], [-1.67, 5.214, 5.526], [-7.63, 9.917, 5.811], [-0.599, 9.917, 5.811], [1.194, 8.275, 6.487], [-5.837, 8.275, 6.487], [-2.809, 10.434, 5.527], [0.144, 1.628, 5.527], [-4.027, 9.942, 7.429], [-1.074, 1.136, 7.429], [1.504, 5.578, 7.096], [-5.528, 5.578, 7.096], [-0.82, 3.433, 7.473], [-3.773, 12.239, 7.473], [-6.049, 13.335, 7.015], [-3.097, 4.529, 7.015], [1.456, 7.134, 7.601], [-5.576, 7.134, 7.601], [-6.233, 10.805, 7.805], [0.798, 10.805, 7.805], [-8.599, 9.812, 8.055], [-1.568, 9.812, 8.055], [2.86, 7.541, 8.376], [-4.171, 7.541, 8.376], [0.318, 7.122, 8.813], [-6.714, 7.122, 8.813], [-7.418, 10.615, 8.922], [-0.386, 10.615, 8.922], [0.106, 4.657, 9.191], [-2.847, 13.463, 9.191], [-5.11, 14.284, 9.228], [-2.157, 5.478, 9.228], [-7.8, 12.138, 9.354], [-0.769, 12.138, 9.354], [-1.948, 7.829, 9.542], [-4.9, 16.635, 9.542], [-3.668, 9.642, 10.131], [-0.716, 0.836, 10.131], [-7.111, 9.686, 10.206], [-0.08, 9.686, 10.206], [1.556, 7.848, 10.911], [-5.475, 7.848, 10.911], [-1.085, 3.371, 11.02], [-4.038, 12.177, 11.02], [1.389, 5.478, 11.103], [-5.642, 5.478, 11.103], [-6.362, 13.31, 10.999], [-3.41, 4.504, 10.999], [-3.855, 10.6, 11.424], [-0.902, 1.794, 11.424], [-6.228, 15.82, 11.508], [-3.276, 7.014, 11.508], [-0.803, 7.628, 11.762], [-7.834, 7.628, 11.762], [-5.111, 10.017, 12.289], [1.92, 10.017, 12.289], [0.327, 1.808, 12.521], [-2.626, 10.614, 12.521], [-2.058, 7.032, 12.609], [-5.01, 15.838, 12.609], [0.476, 4.359, 12.988], [-2.479, 13.167, 12.983], [-7.253, 12.212, 12.992], [-0.22, 12.22, 12.988], [-4.82, 14.285, 13.051], [-1.862, 5.48, 13.053], [-7.429, 9.822, 13.064], [-0.396, 9.827, 13.052], [1.054, 7.913, 13.943], [-5.961, 7.919, 13.924], [-2.365, 7.97, 13.874], [-5.314, 16.778, 13.874], [-3.894, 9.982, 14.711], [-0.945, 1.171, 14.716], [1.835, 5.5, 14.848], [-5.197, 5.51, 14.846], [-0.758, 3.534, 14.8], [-3.718, 12.347, 14.788], [-6.011, 13.01, 14.86], [-3.054, 4.21, 14.856], [1.477, 7.051, 15.228], [-5.548, 7.065, 15.217], [-6.11, 10.547, 15.423], [0.92, 10.561, 15.393], [-8.558, 10.033, 15.28], [-1.527, 10.048, 15.246], [2.667, 7.831, 16.056], [-4.359, 7.841, 16.047], [0.309, 6.89, 16.386], [-6.725, 6.919, 16.367], [-7.454, 10.523, 16.35], [-0.425, 10.536, 16.318], [0.273, 4.428, 16.956], [-2.671, 13.26, 16.923], [-5.12, 14.06, 16.839], [-2.163, 5.253, 16.847], [-7.516, 12.021, 16.955], [-0.48, 12.033, 16.929], [-1.95, 7.512, 16.237], [-4.912, 16.323, 16.251], [-3.36, 10.776, 17.121], [-0.446, 1.941, 17.144], [-7.555, 9.398, 17.563], [-0.523, 9.401, 17.512], [1.762, 7.874, 18.482], [-5.252, 7.919, 18.47], [-0.846, 3.71, 18.991], [-3.751, 12.552, 18.96], [1.985, 5.594, 18.417], [-5.038, 5.638, 18.395], [-6.2, 13.167, 18.756], [-3.273, 4.371, 18.744], [-3.586, 10.944, 18.719], [-0.683, 2.103, 18.741], [-5.58, 16.81, 18.45], [-2.654, 8.061, 18.414], [-0.315, 8.272, 19.731], [-7.349, 8.309, 19.828], [-4.877, 10.16, 19.261], [2.098, 10.125, 19.271], [-9.225, 10.382, 19.472], [-2.13, 10.424, 19.437], [-1.447, 9.03, 18.91], [-8.488, 9.012, 18.957], [-11.05, 24.139, 21.866], [-12.37, 26.772, 21.929], [-3.651, 20.604, 21.899], [-5.536, 18.615, 22.011], [-6.827, 21.245, 21.888], [-8.136, 23.749, 21.881], [-9.404, 26.308, 21.95], [-10.695, 28.915, 21.883], [-11.908, 31.496, 21.943], [-4.885, 23.172, 21.848], [-6.233, 25.742, 21.991], [-7.582, 28.39, 21.94], [-12.964, 22.178, 21.864], [-14.235, 24.753, 21.865], [-3.13, 25.246, 21.924], [-8.512, 19.043, 21.787], [-9.821, 21.598, 21.939], [-11.273, 22.454, 24.257], [-12.528, 25.047, 24.224], [-13.802, 27.65, 24.255], [-5.616, 16.793, 24.264], [-6.956, 19.403, 24.254], [-8.202, 21.98, 24.287], [-9.491, 24.555, 24.287], [-10.782, 27.152, 24.268], [-12.034, 29.74, 24.281], [-5.124, 21.428, 24.225], [-6.392, 24.02, 24.225], [-7.691, 26.618, 24.25], [-8.993, 29.21, 24.234], [-14.325, 23.013, 24.252], [-3.349, 23.52, 24.296], [-4.609, 26.105, 24.246], [-9.955, 19.855, 24.214], [-11.41, 20.705, 26.604], [-12.692, 23.295, 26.604], [-13.974, 25.885, 26.604], [-5.777, 15.007, 26.604], [-7.059, 17.597, 26.604], [-8.341, 20.187, 26.604], [-9.624, 22.777, 26.604], [-10.906, 25.367, 26.604], [-12.188, 27.957, 26.604], [-5.272, 19.669, 26.604], [-6.554, 22.259, 26.604], [-7.837, 24.849, 26.604], [-9.119, 27.439, 26.604], [-10.401, 30.029, 26.604], [-3.486, 21.741, 26.604], [-4.768, 24.331, 26.604], [-6.05, 26.921, 26.604], [-11.074, 23.813, 28.956], [-12.356, 26.403, 28.956], [-3.654, 20.187, 28.956], [-5.441, 18.115, 28.956], [-6.723, 20.705, 28.956], [-8.005, 23.295, 28.956], [-9.287, 25.885, 28.956], [-10.569, 28.475, 28.956], [-11.851, 31.065, 28.956], [-4.936, 22.777, 28.956], [-6.218, 25.367, 28.956], [-7.5, 27.957, 28.956], [-12.861, 21.741, 28.956], [-14.143, 24.331, 28.956], [-3.149, 24.849, 28.956], [-8.51, 18.633, 28.956], [-9.792, 21.223, 28.956]]}, "structure_relaxed_by_DFT": {"cell_angstrom": [[4.079, 8.806, 0.0], [-9.984, 8.806, 0.0], [0.0, 0.0, 34.457]], "elements": ["La", "La", "O", "O", "O", "O", "La", "La", "O", "O", "O", "O", "La", "La", "O", "O", "O", "O", "La", "La", "Si", "Si", "O", "O", "O", "O", "O", "O", "O", "O", "Si", "Si", "La", "La", "O", "O", "O", "O", "La", "La", "O", "O", "O", "O", "La", "La", "O", "O", "O", "O", "La", "La", "Si", "Si", "O", "O", "O", "O", "O", "O", "O", "O", "Si", "Si", "La", "La", "O", "O", "O", "O", "La", "La", "O", "O", "O", "O", "La", "La", "O", "O", "O", "O", "La", "La", "Si", "Si", "O", "O", "O", "O", "O", "O", "O", "O", "Si", "Si", "La", "La", "O", "O", "O", "O", "La", "La", "O", "O", "O", "O", "La", "La", "O", "O", "O", "O", "La", "La", "Si", "Si", "O", "O", "O", "O", "O", "O", "O", "O", "Si", "Si", "Ag", "Ag", "Ag", "Ag", "Ag", "Ag", "Ag", "Ag", "Ag", "Ag", "Ag", "Ag", "Ag", "Ag", "Ag", "Ag", "Ag", "Ag", "Ag", "Ag", "Ag", "Ag", "Ag", "Ag", "Ag", "Ag", "Ag", "Ag", "Ag", "Ag", "Ag", "Ag", "Ag", "Ag", "Ag", "Ag", "Ag", "Ag", "Ag", "Ag", "Ag", "Ag", "Ag", "Ag", "Ag", "Ag", "Ag", "Ag", "Ag", "Ag", "Ag", "Ag", "Ag", "Ag", "Ag", "Ag", "Ag", "Ag", "Ag", "Ag", "Ag", "Ag", "Ag", "Ag", "Ag", "Ag", "Ag", "Ag"], "positions_angstrom": [[0.23, 4.058, 5.5], [-2.722, 12.864, 5.5], [-7.432, 12.05, 5.532], [-0.401, 12.05, 5.532], [-4.623, 14.02, 5.526], [-1.67, 5.214, 5.526], [-7.63, 9.917, 5.811], [-0.599, 9.917, 5.811], [1.194, 8.275, 6.487], [-5.837, 8.275, 6.487], [-2.809, 10.434, 5.527], [0.144, 1.628, 5.527], [-4.027, 9.942, 7.429], [-1.074, 1.136, 7.429], [1.504, 5.578, 7.096], [-5.528, 5.578, 7.096], [-0.82, 3.433, 7.473], [-3.773, 12.239, 7.473], [-6.049, 13.335, 7.015], [-3.097, 4.529, 7.015], [1.456, 7.134, 7.601], [-5.576, 7.134, 7.601], [-6.233, 10.805, 7.805], [0.798, 10.805, 7.805], [-8.599, 9.812, 8.055], [-1.568, 9.812, 8.055], [2.86, 7.541, 8.376], [-4.171, 7.541, 8.376], [0.318, 7.122, 8.813], [-6.714, 7.122, 8.813], [-7.418, 10.615, 8.922], [-0.386, 10.615, 8.922], [0.106, 4.657, 9.191], [-2.847, 13.463, 9.191], [-5.11, 14.284, 9.228], [-2.157, 5.478, 9.228], [-7.8, 12.138, 9.354], [-0.769, 12.138, 9.354], [-1.948, 7.829, 9.542], [-4.9, 16.635, 9.542], [-3.668, 9.642, 10.131], [-0.716, 0.836, 10.131], [-7.111, 9.686, 10.206], [-0.08, 9.686, 10.206], [1.556, 7.848, 10.911], [-5.475, 7.848, 10.911], [-1.085, 3.371, 11.02], [-4.038, 12.177, 11.02], [1.389, 5.478, 11.103], [-5.642, 5.478, 11.103], [-6.362, 13.31, 10.999], [-3.41, 4.504, 10.999], [-3.855, 10.6, 11.424], [-0.902, 1.794, 11.424], [-6.228, 15.82, 11.508], [-3.276, 7.014, 11.508], [-0.803, 7.628, 11.762], [-7.834, 7.628, 11.762], [-5.111, 10.017, 12.289], [1.92, 10.017, 12.289], [0.327, 1.808, 12.521], [-2.626, 10.614, 12.521], [-2.058, 7.032, 12.609], [-5.01, 15.838, 12.609], [0.472, 4.349, 12.986], [-2.482, 13.158, 12.981], [-7.248, 12.215, 12.967], [-0.215, 12.223, 12.963], [-4.822, 14.283, 13.052], [-1.864, 5.478, 13.055], [-7.432, 9.815, 13.078], [-0.4, 9.82, 13.066], [1.081, 7.911, 13.902], [-5.931, 7.916, 13.882], [-2.344, 7.978, 13.875], [-5.293, 16.785, 13.876], [-3.899, 9.976, 14.707], [-0.951, 1.164, 14.713], [1.84, 5.489, 14.823], [-5.19, 5.497, 14.821], [-0.759, 3.539, 14.799], [-3.72, 12.352, 14.785], [-6.015, 13.004, 14.862], [-3.058, 4.202, 14.859], [1.478, 7.045, 15.197], [-5.548, 7.058, 15.185], [-6.12, 10.539, 15.403], [0.91, 10.553, 15.379], [-8.568, 10.032, 15.269], [-1.536, 10.053, 15.235], [2.662, 7.825, 16.038], [-4.366, 7.836, 16.03], [0.295, 6.878, 16.336], [-6.742, 6.905, 16.312], [-7.46, 10.513, 16.339], [-0.433, 10.528, 16.312], [0.27, 4.431, 16.949], [-2.676, 13.26, 16.92], [-5.107, 14.059, 16.817], [-2.151, 5.255, 16.823], [-7.524, 12.012, 16.941], [-0.486, 12.026, 16.922], [-1.951, 7.509, 16.233], [-4.911, 16.32, 16.249], [-3.367, 10.755, 17.105], [-0.464, 1.917, 17.132], [-7.552, 9.383, 17.547], [-0.526, 9.386, 17.501], [1.758, 7.887, 18.48], [-5.268, 7.928, 18.474], [-0.842, 3.702, 18.97], [-3.747, 12.537, 18.943], [1.984, 5.599, 18.379], [-5.044, 5.643, 18.352], [-6.197, 13.173, 18.741], [-3.269, 4.392, 18.736], [-3.589, 10.928, 18.703], [-0.679, 2.094, 18.73], [-5.58, 16.809, 18.45], [-2.655, 8.04, 18.418], [-0.307, 8.276, 19.72], [-7.344, 8.319, 19.818], [-4.878, 10.149, 19.256], [2.119, 10.108, 19.297], [-9.211, 10.392, 19.454], [-2.136, 10.411, 19.426], [-1.452, 9.019, 18.904], [-8.487, 9.013, 18.947], [-11.031, 24.179, 21.877], [-12.348, 26.807, 21.912], [-3.634, 20.632, 21.927], [-5.517, 18.642, 22.003], [-6.814, 21.278, 21.884], [-8.124, 23.788, 21.882], [-9.382, 26.344, 21.959], [-10.67, 28.958, 21.9], [-11.898, 31.532, 21.931], [-4.863, 23.192, 21.86], [-6.203, 25.771, 21.976], [-7.556, 28.42, 21.941], [-12.917, 22.197, 21.855], [-14.205, 24.77, 21.861], [-3.116, 25.276, 21.925], [-8.49, 19.08, 21.784], [-9.805, 21.641, 21.946], [-11.28, 22.464, 24.234], [-12.526, 25.057, 24.194], [-13.795, 27.657, 24.226], [-5.604, 16.791, 24.236], [-6.953, 19.405, 24.226], [-8.198, 21.989, 24.261], [-9.489, 24.56, 24.261], [-10.785, 27.163, 24.239], [-12.034, 29.757, 24.261], [-5.132, 21.437, 24.207], [-6.39, 24.023, 24.193], [-7.682, 26.619, 24.225], [-8.99, 29.212, 24.217], [-14.315, 23.013, 24.218], [-3.348, 23.528, 24.269], [-4.603, 26.11, 24.219], [-9.945, 19.865, 24.197], [-11.42, 20.682, 26.54], [-12.702, 23.272, 26.54], [-13.984, 25.862, 26.54], [-5.788, 14.983, 26.54], [-7.07, 17.573, 26.54], [-8.352, 20.164, 26.54], [-9.634, 22.754, 26.54], [-10.916, 25.344, 26.54], [-12.198, 27.934, 26.54], [-5.283, 19.646, 26.54], [-6.565, 22.236, 26.54], [-7.847, 24.826, 26.54], [-9.129, 27.416, 26.54], [-10.411, 30.006, 26.54], [-3.496, 21.718, 26.54], [-4.778, 24.308, 26.54], [-6.06, 26.898, 26.54], [-11.084, 23.789, 28.893], [-12.366, 26.379, 28.893], [-3.664, 20.163, 28.893], [-5.451, 18.091, 28.893], [-6.733, 20.681, 28.893], [-8.015, 23.271, 28.893], [-9.297, 25.861, 28.893], [-10.579, 28.451, 28.893], [-11.861, 31.042, 28.893], [-4.946, 22.753, 28.893], [-6.228, 25.343, 28.893], [-7.51, 27.933, 28.893], [-12.871, 21.717, 28.893], [-14.153, 24.307, 28.893], [-3.159, 24.825, 28.893], [-8.52, 18.609, 28.893], [-9.802, 21.199, 28.893]]}, "run_times": ["search of a film's placings with PET-MAD (196 atoms): 149 s on 16 vCPUs (AMD EPYC).", "r²SCAN+rVV10 relaxation of a slab, 5 runs (68 to 196 atoms): 195 to 862 s each on 16 vCPUs (AMD EPYC, Intel Xeon).", "r²SCAN+rVV10 levels of a slab (196 atoms): 241 s on 16 vCPUs (AMD EPYC)."]}